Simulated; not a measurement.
{"formula": "Rb2ZnH4", "space_group": "Pnma", "property": "lattice thermal conductivity", "of": {"temperature_K": 600}, "method": {"name": "the phonons' Boltzmann equation with three-phonon, four-phonon and isotope scattering, and wave-like tunnelling between branches, on forces from r²SCAN", "program": "The DFT code, phono3py 4.13 and FourPhonon 1.3, with our own scripts for the force constants", "known_error": "In our tests near 300 K, some in PBEsol, crystals that were too anharmonic for this method or had imaginary modes came out at 0.3 to 4 times the measured value."}, "notes": ["The crystal is taken as perfectly ordered, and any mixing of its elements on one kind of site, as in a solid solution, would usually lower the conductivity, and greatly if their masses differ widely.", "An element's sites are numbered in the order in which the structure lists them.", "Wavevectors q are in the reciprocal axes of the conventional cell.", "The remaining notes are on the crystal's structure and ground state.", "The gap in r²SCAN is typically 20 to 30% too narrow, by our tests."], "caution": "Some of these results are doubtful; see the notes after them.", "structure": {"cell": {"a": 8.142, "b": 5.997, "c": 10.55}, "sites": [["Rb", "4c", 0.0172, 0.25, 0.185], ["Rb", "4c", 0.3407, 0.25, 0.9045], ["Zn", "4c", 0.2578, 0.25, 0.5825], ["H", "4c", 0.1949, 0.25, 0.4337], ["H", "4c", 0.459, 0.25, 0.5937], ["H", "8d", 0.1835, 0.0261, 0.652]], "relaxed_in": "r²SCAN", "starting_structure": "a calculated one from the Materials Project"}, "values": {"conductivity_W_per_m_K": null}, "ground_state": {"method": "r²SCAN", "program": "dft", "energy_above_hull_meV_per_atom": 0, "magnetic_order": "none"}, "notes_on_the_results": {"notes": ["The conductivity isn't settled, since in displacements as large as thermal motion's at 600 K the cubic forces are 40.2% of the harmonic ones, and we trust force constants of the lattice at rest only up to 30%. The fitted force constants give no imaginary phonon.", "Its phonons' widths are on average 28.4% of their frequencies, counting none as over 100%, where we trust this perturbation theory only up to 8%. Without four-phonon scattering, whose calculated rates are unsure once they are so high, the mean width would be 10.7%. The solution itself came to 0.83 W/(m K), as a mean over directions. That and the figures below may be far off, and count as no values. In our tests, crystals that were too anharmonic mostly came out at 0.4 to 0.9 times their measured conductivities, but CuI at 4 times. The force constants were fitted to the forces in 50 randomly displaced supercells, with Born charges found by perturbation theory with r²SCAN.", "By direction, the solution came to 0.83 W/(m K) along a, 0.87 along b and 0.79 along c.", "The heat capacity is 1.85 MJ/(m³ K). In displacements as large as classical thermal motion's, the cubic forces are 40% of the harmonic ones. The strongest bonds set that figure, which says little of a loosely held atom. Over all the modes, most of which carry little heat, the phonons' widths are on average 28.4% of their frequencies, and would be 10.7% without four-phonon scattering. Four-phonon collisions make 20% of the scattering of those that carry the heat.", "Half of the heat is carried by phonons below 31 cm⁻¹, and nine tenths below 76, in a spectrum that reaches 1560 and whose widest gap runs from 769 to 1446. Half is carried by free paths of over 8.2 nm, in modes that hold 0.60% of the heat capacity. Half is carried by phonons that are faster than 1.8 km/s, and half by those that live longer than 4.1 ps. These medians follow whichever modes still carry the heat, so more scattering can raise them.", "By frequency, 26% of the heat is carried below 20 cm⁻¹, and from there, in steps of 10 cm⁻¹, the shares are 22, 23, 10, 4, 4, 5 and 4%, with 3% above 90. By branch, counted from the lowest at each wavevector, the first 6 carry 25, 26, 23, 3, 4 and 1%, and the other 78 together 18%.", "These are the 8 modes with the largest shares of the heat on this mesh of 225 wavevectors, each with its number of equivalent wavevectors, its frequency, speed and lifetime, and their joint share: branch 3 at q = (0, 0, 1/5), ×2, 20 cm⁻¹, 3.1 km/s, 12 ps, 3.5%; branch 1 at q = (1/5, 0, 0), ×2, 16 cm⁻¹, 1.9 km/s, 19 ps, 3.0%; branch 1 at q = (0, 1/9, 0), ×2, 12 cm⁻¹, 1.9 km/s, 25 ps, 2.9%; branch 3 at q = (1/5, 1/9, 0), ×4, 32 cm⁻¹, 3.0 km/s, 4.9 ps, 2.9%; branch 3 at q = (0, 1/9, 0), ×2, 20 cm⁻¹, 3.2 km/s, 8.8 ps, 2.8%; branch 3 at q = (1/5, 1/9, 1/5), ×8, 38 cm⁻¹, 2.8 km/s, 3.1 ps, 2.8%; branch 2 at q = (0, 1/9, 1/5), ×4, 17 cm⁻¹, 1.9 km/s, 13 ps, 2.7%; branch 3 at q = (1/5, 0, 1/5), ×4, 32 cm⁻¹, 2.9 km/s, 4.7 ps, 2.6%. The modes nearest Γ also stand for the longer waves that the mesh misses, so their shares, and those of the lowest frequencies, depend on the mesh. The four-phonon rates are sampled at random, so the lifetime and share of a mode that is scattered mostly that way can be far off.", "It would be 14% higher without four-phonon scattering, the same with one isotope of each element, and the same by relaxation times. Tunnelling between modes gives 56% of it, or 0.47 W/(m K), which is left out of the shares of the heat above. Our own correction for the longest sound waves, which phono3py's mesh samples poorly, gives 8% of the conductivity. In grains of 100 nm, whose walls scatter every phonon, it is 0.78 W/(m K), or 94% as much. That includes 0.47 W/(m K) of tunnelling, which was calculated again with the walls' scattering added to the modes' widths. Of the heat in those grains, tunnelling aside, half is carried below 32 cm⁻¹ and nine tenths below 78, and the lowest three branches carry 71%. With tunnelling, the conductivity within such a grain is 0.79 W/(m K) along a, 0.82 along b and 0.75 along c. Tunnelling isn't calculated again for the mean values without four-phonon scattering and with one isotope of each element, but is held at 0.47 W/(m K).", "By the fitted force constants, the lowest optical mode at Γ is 47 cm⁻¹, with 82% of its kinetic energy on Rb (51% on Rb2 and 30% on Rb1) and 17% on Zn; and the lowest mode of the waves that double the cell, at q = (0, 0, 1/2), is 29 cm⁻¹, moving the atoms mostly along a, with 74% of its kinetic energy on Rb (42% on Rb2 and 32% on Rb1) and 25% on Zn. Under 40 cm⁻¹ the fit can be off by tens of cm⁻¹, and can hide a weak instability. A mode can be low because its atoms are heavy, so these shares needn't show which atom is held most loosely.", "At 600 K its phonons are strongly damped. Heat then also shifts their frequencies, which is left out, and can change the value by a third or more. The widths and the four-phonon share may be too high, and the conductivity too low, since the crystal has stiff bonds, with phonons up to 1560 cm⁻¹, and where such bonds swing, as in a molecular ion, this method can overstate four-phonon scattering. Hydrogen's zero-point motion is large, and its effect on the force constants is left out. In our test, r²SCAN gave LiH 1.5 times its measured conductivity, and NaH 3 times a pressed pellet's.", "A separate calculation of its harmonic spectrum, by frozen waves, found no imaginary mode at its own wavevectors."]}, "run_times": {"this_property": ["Drawing of randomly displaced supercells: 3 s on 4 vCPUs (AMD EPYC).", "r²SCAN single point, 54 runs: from 11 s (84 atoms, 6 k-points) to 41 s (140 atoms, 9 k-points) on 16 vCPUs (AMD EPYC), summing to 18 min.", "r²SCAN DFPT permittivity and Born charges with their ground state (28 atoms, 24 k-points, further k-points of its own for the field's response): 19 s on 16 vCPUs (AMD EPYC).", "phono3py and FourPhonon, phonon Boltzmann transport with three-phonon scattering and randomly sampled four-phonon processes, after a fit of force constants to given forces (28 atoms, 225 three-phonon q-points): 5.2 min on 16 vCPUs (AMD EPYC).", "Together these used 6.2 vCPU-hours."]}}